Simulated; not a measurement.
{"series": "Responses to fields and strains: ZrO2 with 1 X on cation sites, in a cell of 32 formula units, stress-free", "what_changes": "the element X", "about": "These values are gathered from the members' own records, and the series may have further members that aren't given here. A pair of members is compared in the methods that have both. The methods disagree on it if two put it in opposite orders, each by more than any stated margin, and it's otherwise too close to tell if one is within that margin. Signs are counted likewise. A percentage is null where the mean size is within the margin. Agreement between methods doesn't show that they're right.", "quantities": [{"quantity": "the polar phase's mean static permittivity", "methods_and_checks": ["DFT, for one domain at 0 K, from structures that the learned potential PET-MAD proposed. Each functional has its own relaxations. Against measurements, the static permittivity of stress-free cells in r²SCAN+rVV10 had errors of −31 to +145% (8 values) in HfO2 and its alloys and −11 to +27% (6 values) in ZrO2 and its alloys."], "members": [{"member": "Si", "r²SCAN+rVV10": 26.1, "r²SCAN": 26.8, "PBEsol": 28.0, "LDA": 25.6, "HSE06": 25.6}, {"member": "Ge", "r²SCAN+rVV10": 25.4, "r²SCAN": 26.4, "PBEsol": 26.7, "LDA": 24.8, "HSE06": 25.4}, {"member": "Ce", "r²SCAN+rVV10": 25.7, "r²SCAN": 26.5, "PBEsol": 27.1, "LDA": 25.2, "HSE06": 25.4}, {"member": "Ti", "r²SCAN+rVV10": 26.3, "r²SCAN": 27.3, "PBEsol": 27.7, "LDA": 25.5, "HSE06": 25.9}, {"member": "Sn", "r²SCAN+rVV10": 25.0, "r²SCAN": 25.9, "PBEsol": 26.3, "LDA": 24.4, "HSE06": 24.8}, {"member": "C", "r²SCAN+rVV10": 24.2, "r²SCAN": 25.0, "PBEsol": 25.5, "LDA": 23.8, "HSE06": 24.0}, {"member": "Te", "r²SCAN+rVV10": 25.6, "r²SCAN": 26.4, "PBEsol": 27.1, "LDA": 25.3, "HSE06": 25.2}], "agreement": {"margin": 0.3, "all methods": {"on_each_member's_sign": {"agree": 7, "disagree": 0}, "on_each_pair's_order": {"agree": 12, "disagree": 0, "too_close_to_tell": 9}}, "r²SCAN against r²SCAN+rVV10": {"on_each_member's_sign": {"agree": 7, "disagree": 0}, "on_each_pair's_order": {"agree": 16, "disagree": 0, "too_close_to_tell": 5}, "mean_difference": 0.857, "mean_absolute_difference_as_percent_of_the_mean_size": 3.4, "mean_absolute_difference_in_changes_between_members_as_percent_of_their_mean_size": 15.9}, "PBEsol against r²SCAN+rVV10": {"on_each_member's_sign": {"agree": 7, "disagree": 0}, "on_each_pair's_order": {"agree": 17, "disagree": 0, "too_close_to_tell": 4}, "mean_difference": 1.44, "mean_absolute_difference_as_percent_of_the_mean_size": 5.7, "mean_absolute_difference_in_changes_between_members_as_percent_of_their_mean_size": 26.1}, "LDA against r²SCAN+rVV10": {"on_each_member's_sign": {"agree": 7, "disagree": 0}, "on_each_pair's_order": {"agree": 14, "disagree": 0, "too_close_to_tell": 7}, "mean_difference": -0.529, "mean_absolute_difference_as_percent_of_the_mean_size": 2.1, "mean_absolute_difference_in_changes_between_members_as_percent_of_their_mean_size": 22.7}, "HSE06 against r²SCAN+rVV10": {"on_each_member's_sign": {"agree": 7, "disagree": 0}, "on_each_pair's_order": {"agree": 15, "disagree": 0, "too_close_to_tell": 6}, "mean_difference": -0.286, "mean_absolute_difference_as_percent_of_the_mean_size": 1.1, "mean_absolute_difference_in_changes_between_members_as_percent_of_their_mean_size": 23.9}}}, {"quantity": "the polar phase's e33, in C/m²", "methods_and_checks": ["DFT, for one domain at 0 K, from structures that the learned potential PET-MAD proposed. Each functional has its own relaxations. Signs are for an axis along the polarisation, as counted from the fluorite structure. This quantity wasn't checked against measurements in HfO2 or ZrO2."], "members": [{"member": "Si", "r²SCAN+rVV10": -1.83, "r²SCAN": -1.68, "PBEsol": -1.66, "LDA": -1.86, "HSE06": -1.6}, {"member": "Ge", "r²SCAN+rVV10": -1.74, "r²SCAN": -1.58, "PBEsol": -1.63, "LDA": -1.83, "HSE06": -1.51}, {"member": "Ce", "r²SCAN+rVV10": -1.73, "r²SCAN": -1.54, "PBEsol": -1.62, "LDA": -1.86, "HSE06": -1.45}, {"member": "Ti", "r²SCAN+rVV10": -1.87, "r²SCAN": -1.77, "PBEsol": -1.73, "LDA": -1.85, "HSE06": -1.6}, {"member": "Sn", "r²SCAN+rVV10": -1.83, "r²SCAN": -1.72, "PBEsol": -1.7, "LDA": -1.86, "HSE06": -1.65}, {"member": "C", "r²SCAN+rVV10": -1.27, "r²SCAN": -1.11, "PBEsol": -1.18, "LDA": -1.38, "HSE06": -1.06}, {"member": "Te", "r²SCAN+rVV10": -1.42, "r²SCAN": -1.26, "PBEsol": -1.38, "LDA": -1.59, "HSE06": -1.2}], "agreement": {"margin": 0.015, "all methods": {"on_each_member's_sign": {"agree": 7, "disagree": 0}, "on_each_pair's_order": {"agree": 14, "disagree": 2, "too_close_to_tell": 5}}, "r²SCAN against r²SCAN+rVV10": {"on_each_member's_sign": {"agree": 7, "disagree": 0}, "on_each_pair's_order": {"agree": 19, "disagree": 0, "too_close_to_tell": 2}, "mean_difference": 0.147, "mean_absolute_difference_as_percent_of_the_mean_size": 8.8, "mean_absolute_difference_in_changes_between_members_as_percent_of_their_mean_size": 14.0}, "PBEsol against r²SCAN+rVV10": {"on_each_member's_sign": {"agree": 7, "disagree": 0}, "on_each_pair's_order": {"agree": 19, "disagree": 0, "too_close_to_tell": 2}, "mean_difference": 0.113, "mean_absolute_difference_as_percent_of_the_mean_size": 6.8, "mean_absolute_difference_in_changes_between_members_as_percent_of_their_mean_size": 18.8}, "LDA against r²SCAN+rVV10": {"on_each_member's_sign": {"agree": 7, "disagree": 0}, "on_each_pair's_order": {"agree": 14, "disagree": 0, "too_close_to_tell": 7}, "mean_difference": -0.0771, "mean_absolute_difference_as_percent_of_the_mean_size": 5.0, "mean_absolute_difference_in_changes_between_members_as_percent_of_their_mean_size": 31.3}, "HSE06 against r²SCAN+rVV10": {"on_each_member's_sign": {"agree": 7, "disagree": 0}, "on_each_pair's_order": {"agree": 17, "disagree": 1, "too_close_to_tell": 3}, "mean_difference": 0.231, "mean_absolute_difference_as_percent_of_the_mean_size": 13.9, "mean_absolute_difference_in_changes_between_members_as_percent_of_their_mean_size": 15.8}}}, {"quantity": "the polar phase's d33 with its plane clamped, in pm/V", "methods_and_checks": ["DFT, for one domain at 0 K, from structures that the learned potential PET-MAD proposed. Each functional has its own relaxations. Signs are for an axis along the polarisation, as counted from the fluorite structure. This quantity wasn't checked against measurements in HfO2 or ZrO2."], "members": [{"member": "Si", "r²SCAN+rVV10": -4.96, "r²SCAN": -4.51, "PBEsol": -4.58, "LDA": -4.96, "HSE06": -4.16}, {"member": "Ge", "r²SCAN+rVV10": -4.6, "r²SCAN": -4.14, "PBEsol": -4.46, "LDA": -4.87, "HSE06": -3.83}, {"member": "Ce", "r²SCAN+rVV10": -4.69, "r²SCAN": -4.09, "PBEsol": -4.51, "LDA": -5.03, "HSE06": -3.69}, {"member": "Ti", "r²SCAN+rVV10": -5.14, "r²SCAN": -4.86, "PBEsol": -4.88, "LDA": -4.99, "HSE06": -4.16}, {"member": "Sn", "r²SCAN+rVV10": -4.95, "r²SCAN": -4.65, "PBEsol": -4.73, "LDA": -5.03, "HSE06": -4.28}, {"member": "C", "r²SCAN+rVV10": -3.43, "r²SCAN": -3.01, "PBEsol": -3.3, "LDA": -3.71, "HSE06": -2.77}, {"member": "Te", "r²SCAN+rVV10": -3.9, "r²SCAN": -3.41, "PBEsol": -3.87, "LDA": -4.33, "HSE06": -3.13}], "agreement": {"margin": 0.05, "all methods": {"on_each_member's_sign": {"agree": 7, "disagree": 0}, "on_each_pair's_order": {"agree": 14, "disagree": 3, "too_close_to_tell": 4}}, "r²SCAN against r²SCAN+rVV10": {"on_each_member's_sign": {"agree": 7, "disagree": 0}, "on_each_pair's_order": {"agree": 19, "disagree": 0, "too_close_to_tell": 2}, "mean_difference": 0.429, "mean_absolute_difference_as_percent_of_the_mean_size": 9.5, "mean_absolute_difference_in_changes_between_members_as_percent_of_their_mean_size": 18.2}, "PBEsol against r²SCAN+rVV10": {"on_each_member's_sign": {"agree": 7, "disagree": 0}, "on_each_pair's_order": {"agree": 19, "disagree": 0, "too_close_to_tell": 2}, "mean_difference": 0.191, "mean_absolute_difference_as_percent_of_the_mean_size": 4.2, "mean_absolute_difference_in_changes_between_members_as_percent_of_their_mean_size": 18.3}, "LDA against r²SCAN+rVV10": {"on_each_member's_sign": {"agree": 7, "disagree": 0}, "on_each_pair's_order": {"agree": 15, "disagree": 1, "too_close_to_tell": 5}, "mean_difference": -0.179, "mean_absolute_difference_as_percent_of_the_mean_size": 4.9, "mean_absolute_difference_in_changes_between_members_as_percent_of_their_mean_size": 34.5}, "HSE06 against r²SCAN+rVV10": {"on_each_member's_sign": {"agree": 7, "disagree": 0}, "on_each_pair's_order": {"agree": 17, "disagree": 2, "too_close_to_tell": 2}, "mean_difference": 0.807, "mean_absolute_difference_as_percent_of_the_mean_size": 17.8, "mean_absolute_difference_in_changes_between_members_as_percent_of_their_mean_size": 22.0}}}, {"quantity": "the tetragonal phase's mean static permittivity", "methods_and_checks": ["DFT, for one domain at 0 K, from structures that the learned potential PET-MAD proposed. Each functional has its own relaxations. Against measurements, the static permittivity of stress-free cells in r²SCAN+rVV10 had errors of −31 to +145% (8 values) in HfO2 and its alloys and −11 to +27% (6 values) in ZrO2 and its alloys."], "members": [{"member": "Si", "r²SCAN+rVV10": 41.7, "r²SCAN": 48.1, "PBEsol": 43.6, "LDA": 34.0}, {"member": "Ge", "r²SCAN+rVV10": 42.0, "r²SCAN": 48.1, "PBEsol": 44.0, "LDA": 34.7, "HSE06": 45.1}, {"member": "Ce", "r²SCAN+rVV10": 48.1, "r²SCAN": 56.3, "PBEsol": 50.7, "LDA": 39.7, "HSE06": 52.1}, {"member": "Ti", "r²SCAN+rVV10": 48.0, "r²SCAN": 54.8, "PBEsol": 50.9, "LDA": 40.2, "HSE06": 50.8}, {"member": "Sn", "r²SCAN+rVV10": 50.8, "r²SCAN": 58.9, "PBEsol": 57.4, "LDA": 42.4, "HSE06": 55.1}, {"member": "C", "note": "In r²SCAN and HSE06 the tetragonal cell has distorted with the cell's own period, and only 52 to 77% of the Hf and Zr that could have eight bonds keep them. That can halve its permittivity. The other methods are in a less distorted form. In r²SCAN+rVV10 the tetragonal cell would deform if it were wholly free, so its permittivity is only that of a held cell. The other methods weren't tested for that.", "PBEsol": 49.8, "LDA": 38.2, "HSE06": 33.6}, {"member": "Te", "r²SCAN+rVV10": 50.0, "r²SCAN": 58.3, "PBEsol": 53.3, "LDA": 49.0, "HSE06": 55.1}]}, {"quantity": "the monoclinic phase's mean static permittivity", "methods_and_checks": ["DFT, for one domain at 0 K, from structures that the learned potential PET-MAD proposed. Each functional has its own relaxations. Against measurements, the static permittivity of stress-free cells in r²SCAN+rVV10 had errors of −31 to +145% (8 values) in HfO2 and its alloys and −11 to +27% (6 values) in ZrO2 and its alloys."], "members": [{"member": "Si", "r²SCAN+rVV10": 19.2, "r²SCAN": 19.5, "PBEsol": 20.1, "LDA": 19.9, "HSE06": 18.8}, {"member": "Ge", "r²SCAN+rVV10": 19.7, "r²SCAN": 20.1, "PBEsol": 20.6, "LDA": 19.5, "HSE06": 19.2}, {"member": "Ce", "r²SCAN+rVV10": 20.2, "r²SCAN": 20.5, "PBEsol": 21.1, "LDA": 19.9, "HSE06": 19.6}, {"member": "Ti", "r²SCAN+rVV10": 20.5, "r²SCAN": 20.8, "PBEsol": 21.2, "LDA": 20.1, "HSE06": 20.0}, {"member": "Sn", "r²SCAN+rVV10": 19.7, "r²SCAN": 20.0, "PBEsol": 20.5, "LDA": 19.4, "HSE06": 19.3}, {"member": "C", "r²SCAN+rVV10": 18.9, "r²SCAN": 19.3, "PBEsol": 19.8, "LDA": 18.6, "HSE06": 18.6}, {"member": "Te", "r²SCAN+rVV10": 20.3, "r²SCAN": 20.6, "PBEsol": 21.3, "LDA": 20.2, "HSE06": 19.7}], "agreement": {"margin": 0.2, "all methods": {"on_each_member's_sign": {"agree": 7, "disagree": 0}, "on_each_pair's_order": {"agree": 12, "disagree": 2, "too_close_to_tell": 7}}, "r²SCAN against r²SCAN+rVV10": {"on_each_member's_sign": {"agree": 7, "disagree": 0}, "on_each_pair's_order": {"agree": 17, "disagree": 0, "too_close_to_tell": 4}, "mean_difference": 0.329, "mean_absolute_difference_as_percent_of_the_mean_size": 1.7, "mean_absolute_difference_in_changes_between_members_as_percent_of_their_mean_size": 6.7}, "PBEsol against r²SCAN+rVV10": {"on_each_member's_sign": {"agree": 7, "disagree": 0}, "on_each_pair's_order": {"agree": 17, "disagree": 0, "too_close_to_tell": 4}, "mean_difference": 0.871, "mean_absolute_difference_as_percent_of_the_mean_size": 4.4, "mean_absolute_difference_in_changes_between_members_as_percent_of_their_mean_size": 14.7}, "LDA against r²SCAN+rVV10": {"on_each_member's_sign": {"agree": 7, "disagree": 0}, "on_each_pair's_order": {"agree": 13, "disagree": 2, "too_close_to_tell": 6}, "mean_difference": -0.129, "mean_absolute_difference_as_percent_of_the_mean_size": 1.7, "mean_absolute_difference_in_changes_between_members_as_percent_of_their_mean_size": 50.7}, "HSE06 against r²SCAN+rVV10": {"on_each_member's_sign": {"agree": 7, "disagree": 0}, "on_each_pair's_order": {"agree": 17, "disagree": 0, "too_close_to_tell": 4}, "mean_difference": -0.471, "mean_absolute_difference_as_percent_of_the_mean_size": 2.4, "mean_absolute_difference_in_changes_between_members_as_percent_of_their_mean_size": 18.7}}}]}